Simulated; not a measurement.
{"what": "The passage of one Cs atom through monolayer 1T-TiS₂ with one S vacancy in the upper face.", "series": ["Metals through monolayer 1T-TiS₂ with one S vacancy in the upper face (the metal changes)", "Cs through openings in monolayer 1T-TiS₂ (the opening changes)", "Cs through sheets with one chalcogen vacancy in the upper face (the sheet changes)"], "method": "Plane-wave PAW DFT in our DFT code, with a smooth cutoff about 360 eV, Gaussian smearing of 0.05 eV, a dipole correction and a search for lower electronic states at each minimum and top. Structures, and every value that names no other method, are from r²SCAN+rVV10 on a shifted 2×2 k-mesh, at its own lattice constant. The values of HSE06+rVV10, rev-vdW-DF2, RPBE are single points at those structures, and not their own minima or saddles. HSE06's rVV10 has our DFT code's own fitted damping. RPBE has no dispersion. Each value under energies includes the change that r²SCAN+rVV10 gave on a shifted 4×4 k-mesh. The periodic cell is neutral, with one guest, and the sheet free-standing, with no substrate, metal film or field. Energies are static, with no zero-point or thermal terms, and with collinear spin and no spin–orbit coupling.", "search": "The learned potential PET-MAD-S 1.6 proposed the structures: it dropped the atom on up to ten spots of each face (or of one, where they're alike) and put it at 16 random places in the sheet, all within 2.6 Å of the defect's middle, and relaxed 15 ways through, of which 3 had their minima relaxed in DFT. The minima and tops given here were then relaxed in r²SCAN+rVV10, with every atom free and the cell fixed, the tops by a climbing elastic band. The atom was also dropped into the widest channel in r²SCAN+rVV10 itself. The path is the lowest over all those hops, which may be joined through copies by symmetry. Hops that looked far lower than the highest weren't climbed. No path was tried on which the atom stays behind in place of one of the sheet's, so a lower route may exist.", "lab_check": "The barriers are unchecked, as we found no measured one for a metal's passage through a known opening. Against related measurements, mostly on supported sheets or bulk crystals, r²SCAN+rVV10 missed two of our marks. Taking a top under the free atom's energy plus 0.3 eV as passable, it gave 4 of 5 reported outcomes (3 of them inferred with DFT's help), but not the only one that was blocked, Au at bilayer silica. For K on graphene it gave a binding 46% (0.46 eV) stronger, and a height just over 7% lower, than those on graphite, against marks of 25% and 7%. It met our marks on 6 bond lengths in graphene's holes (1.2% off on average; 4 are EXAFS fits of N-doped carbon powders) and on adatoms' sites and magnetism (5 of 6 right, but not Co's site).", "known_errors": "The search can miss a lower path or minimum. A second one, with other random starts and twice the effort, moved 5 of 58 random cases' barriers by over 0.1 eV: one down by 0.4 eV (53%), and four up by 8 to 14%. Another learned potential led DFT to a barrier over 0.1 eV lower in 2 of 27 (by 4 to 5%), and to such a deeper minimum in 1 of 28 (by 7% of its binding). Cells about twice as large moved 10 barriers by 0.05 eV on average (1.5% of their mean, but 45% of the smallest), and their binding energies by up to 7%, though the cases that depend most on the k-mesh weren't among them. In 4 cases VASP, on the same structures, differed by up to 0.02 eV in the barrier (at most 8%) and up to 0.13 eV in the binding energy (29% of that one).", "definitions": "A minimum counts if the guest has pulled none of the sheet's atoms from its place and lies within 3.4 Å of the defect's axis, or else only where no other was found. A landing is the lowest such one that an atom dropped from that side relaxed into, which can lie within the sheet, or at which the proposed paths stopped at over 1.9 Å from the middle on that side, if the way from there has the same top. A barrier is the path's top over that landing, so it leaves out the energy to get away again afterwards. The binding energy is the free atom's and the empty sheet's, less that of the deepest minimum that counts, which needn't lie on the path. A height is over the sheet's middle plane, as that lies about the atom. The solid metal is bcc Cs.", "empty_sheet": {"cell": "Ti16S31", "unstrained_lattice_constant_A": 3.411, "faces_are_alike": false, "widest_straight_channel_radius_to_the_nuclei_A": 1.9, "cell_moment_muB": {"r²SCAN+rVV10": 1.98, "HSE06+rVV10": 2.0, "rev-vdW-DF2": 1.12, "RPBE": 1.4}, "work_function_of_the_upper_face_eV": 5.68, "about": "This is the lowest form that was found from starts near the plain cut. One whose atoms have hopped to other sites could be lower.", "largest_move_as_the_opening_relaxed_A": 0.4}, "free_atom_moment_muB": {"r²SCAN+rVV10": 1.0, "HSE06+rVV10": 1.0, "rev-vdW-DF2": 1.0, "RPBE": 1.0}, "energies": {"barrier_from_above_eV": {"r²SCAN+rVV10": 6.5, "HSE06+rVV10": 6.31, "rev-vdW-DF2": 5.9, "RPBE": 5.98}, "barrier_from_below_eV": {"r²SCAN+rVV10": 6.38, "HSE06+rVV10": 6.22, "rev-vdW-DF2": 5.79, "RPBE": 5.98}, "binding_energy_eV": {"r²SCAN+rVV10": 3.7, "HSE06+rVV10": 3.67, "rev-vdW-DF2": 3.36, "RPBE": 2.9}, "top_over_the_free_atom_eV": {"r²SCAN+rVV10": 2.8, "HSE06+rVV10": 2.64, "rev-vdW-DF2": 2.54, "RPBE": 3.08}, "deepest_minimum_over_the_solid_metal_eV": {"r²SCAN+rVV10": -2.92}, "top_over_the_solid_metal_eV": {"r²SCAN+rVV10": 3.58}, "deepest_minimum_over_an_adatom_on_the_perfect_sheet_eV": {"r²SCAN+rVV10": -0.05, "HSE06+rVV10": -0.27, "rev-vdW-DF2": 0.04, "RPBE": 0.12}, "top_over_an_adatom_on_the_perfect_sheet_eV": {"r²SCAN+rVV10": 6.45, "HSE06+rVV10": 6.04, "rev-vdW-DF2": 5.94, "RPBE": 6.1}}, "agreement": {"barrier_from_above": "The 4 functionals span 0.60 eV (9% of r²SCAN+rVV10's value), and agree on the sign.", "binding_energy": "The 4 functionals span 0.80 eV (22% of r²SCAN+rVV10's value), and agree on the sign.", "top_over_the_free_atom": "The 4 functionals span 0.54 eV (19% of r²SCAN+rVV10's value), and agree on the sign."}, "rates": {"about": "log₁₀ of the passages a second of an atom at the upper landing, by Arrhenius's law with an assumed, and not calculated, attempt frequency of 10¹³ per second. It leaves out getting away on the far side, and the atom's leaving by easier ways.", "at_100_C": {"r²SCAN+rVV10": -74.8, "HSE06+rVV10": -72.2, "rev-vdW-DF2": -66.7, "RPBE": -67.8, "spread_in_decades": 8.1}, "at_400_C": {"r²SCAN+rVV10": -35.7, "HSE06+rVV10": -34.2, "rev-vdW-DF2": -31.2, "RPBE": -31.8, "spread_in_decades": 4.5}}, "landing_from_above": {"height_A": 3.21, "nearest_neighbours_A": {"S": [3.74, 3.74, 3.74, 3.74, 3.75, 3.75], "Ti": [4.11, 4.11, 4.11]}, "guest_hirshfeld_moment_muB": 0.01, "guest_bader_charge_e": 0.89, "largest_move_of_a_sheet_atom_A": 0.08, "cell_moment_muB": {"r²SCAN+rVV10": 3.0, "HSE06+rVV10": 3.0, "rev-vdW-DF2": 2.58, "RPBE": 2.9}, "work_function_of_the_upper_face_eV": 4.57}, "landing_from_below": {"height_A": -4.05, "nearest_neighbours_A": {"S": [3.37, 3.37, 3.37]}, "guest_hirshfeld_moment_muB": 0.0, "guest_bader_charge_e": 0.9, "largest_move_of_a_sheet_atom_A": 0.08, "cell_moment_muB": {"r²SCAN+rVV10": 3.0, "HSE06+rVV10": 3.0, "rev-vdW-DF2": 2.34, "RPBE": 2.78}, "work_function_of_the_upper_face_eV": 5.69}, "top_of_the_path": {"height_A": 0.01, "nearest_neighbours_A": {"Ti": [2.96, 3.31, 3.39, 3.65, 3.96], "S": [3.05, 3.12, 3.22, 3.29, 3.29, 3.5]}, "guest_hirshfeld_moment_muB": 0.01, "guest_bader_charge_e": 0.73, "sheet_bonds_opened": ["S–Ti from 2.41 to 4.71 Å", "S–Ti from 2.41 to 5.14 Å", "S–Ti from 2.42 to 3.76 Å"], "sheet_bonds_made": ["S–Ti from 3.98 to 2.33 Å", "S–S from 3.35 to 2.06 Å"], "largest_move_of_a_sheet_atom_A": 3.85, "cell_moment_muB": {"r²SCAN+rVV10": 2.0, "HSE06+rVV10": 5.0, "rev-vdW-DF2": 1.93, "RPBE": 1.98}, "about_the_moments": "On the finer k-mesh r²SCAN+rVV10 gives the cell 4.98 μB, so these moments, and the splitting of any levels, come partly from the coarser one.", "work_function_of_the_upper_face_eV": 5.25, "energy_of_bending_the_sheet_alone_eV": 4.85}, "path": {"about": "From above to below, in r²SCAN+rVV10, without the finer mesh. Energies count from the landing from above, and the images' include the smearing's entropy.", "steps": [{"minimum_eV": 0.0, "height_A": 3.21, "nearest_neighbours_A": {"S": [3.74, 3.74, 3.74, 3.74, 3.75, 3.75], "Ti": [4.11, 4.11, 4.11]}}, {"hop": "not climbed, as it looked far lower than the highest"}, {"minimum_eV": 3.97, "height_A": 3.45, "nearest_neighbours_A": {"S": [3.44, 3.6, 3.64], "Ti": [4.11, 4.12]}}, {"hop": "climbed", "top_eV": 6.5, "images_height_A": [3.45, 3.46, 1.92, 0.01, -2.68, -3.32, -4.02, -4.14, -4.05], "images_eV": [3.97, 4.22, 5.15, 6.5, 4.44, 3.41, 1.06, 0.19, 0.12], "images_cell_moment_muB": [3.0, 3.0, 2.0, 2.0, 5.0, 5.0, 3.0, 3.0, 3.0]}, {"minimum_eV": 0.12, "height_A": -4.05, "nearest_neighbours_A": {"S": [3.37, 3.37, 3.37]}}], "crosses_this_far_from_the_axis_A": 1.0, "higher_paths_tops_eV": [6.62, 6.63]}, "structures": {"about": "Cartesian positions in Å, from r²SCAN+rVV10, of the guest and of 24 of the sheet's atoms about its way.", "cell": [[13.645, 0.0, 0.0], [-6.822, 11.817, 0.0], [0.0, 0.0, 17.0]], "empty": ["Ti -1.99 1.11 -0.25", "S -1.68 -0.97 -1.39", "Ti -3.43 4.00 0.07", "S -1.72 2.87 1.35", "S -3.55 2.06 -1.51", "Ti -0.02 -2.27 -0.25", "S 1.62 -2.92 1.35", "S 0.01 -4.10 -1.51", "Ti 2.00 1.15 -0.21", "S 3.35 0.04 1.37", "S 1.65 -0.95 -1.35", "Ti 0.01 3.92 -0.02", "S 1.71 2.89 1.37", "S 0.00 1.90 -1.35", "S -1.72 4.93 -1.38", "Ti 3.41 -1.94 -0.01", "Ti 5.22 0.99 0.05", "S 5.14 -0.98 -1.38", "Ti 3.46 4.02 0.05", "S 3.56 2.05 -1.51", "S 1.72 4.94 -1.39", "S -3.34 0.03 1.36", "Ti -3.42 -1.97 0.00", "S -1.64 -2.91 1.36"], "landing_from_above": ["Cs 0.00 0.00 3.11", "Ti -2.00 1.16 -0.30", "S -1.66 -0.96 -1.39", "Ti -3.47 4.02 0.06", "S -1.69 2.84 1.36", "S -3.59 2.07 -1.53", "Ti 0.00 -2.31 -0.30", "S 1.62 -2.89 1.36", "S 0.00 -4.14 -1.53", "Ti 2.00 1.16 -0.30", "S 3.31 0.04 1.35", "S 1.66 -0.96 -1.39", "Ti 0.00 3.94 -0.02", "S 1.69 2.84 1.36", "S 0.00 1.92 -1.39", "S -1.72 4.94 -1.37", "Ti 3.41 -1.97 -0.03", "Ti 5.21 0.99 0.06", "S 5.14 -0.98 -1.37", "Ti 3.47 4.02 0.06", "S 3.59 2.07 -1.53", "S 1.72 4.94 -1.37", "S -3.31 0.04 1.35", "Ti -3.41 -1.97 -0.03", "S -1.62 -2.89 1.36"], "landing_from_below": ["Cs 0.00 0.00 -4.09", "Ti -2.01 1.16 -0.18", "S -1.66 -0.96 -1.32", "Ti -3.46 4.03 0.04", "S -1.72 2.89 1.38", "S -3.54 2.05 -1.52", "Ti 0.00 -2.32 -0.19", "S 1.65 -2.93 1.38", "S 0.00 -4.09 -1.52", "Ti 2.01 1.16 -0.18", "S 3.37 0.04 1.38", "S 1.66 -0.96 -1.32", "Ti 0.00 3.96 0.05", "S 1.72 2.89 1.38", "S 0.00 1.92 -1.32", "S -1.70 4.94 -1.39", "Ti 3.43 -1.98 0.04", "Ti 5.22 0.98 0.03", "S 5.12 -0.99 -1.39", "Ti 3.46 4.03 0.04", "S 3.54 2.05 -1.52", "S 1.70 4.94 -1.39", "S -3.37 0.04 1.38", "Ti -3.42 -1.98 0.04", "S -1.65 -2.93 1.38"], "top_of_the_path": ["Cs 0.55 0.77 -0.19", "Ti -2.40 0.91 -0.43", "S -1.76 -0.93 -1.79", "Ti -3.54 3.92 -0.16", "S -1.84 2.63 1.12", "S -3.74 2.02 -1.80", "Ti -0.01 -2.42 -0.87", "S 1.51 -2.93 0.91", "S -0.09 -4.35 -1.92", "Ti 3.18 1.86 1.65", "S 3.44 -0.37 1.42", "S 1.77 -1.41 -2.06", "Ti -0.21 4.29 0.46", "S 2.66 3.81 2.85", "S 0.95 2.82 2.27", "S -1.59 4.79 -1.35", "Ti 3.26 -2.10 -0.45", "Ti 5.20 0.76 -0.11", "S 5.06 -0.99 -1.65", "Ti 3.54 4.30 0.42", "S 3.24 2.13 -0.64", "S 1.61 4.70 -0.93", "S -3.60 -0.13 1.14", "Ti -3.52 -2.06 -0.39", "S -1.57 -2.78 0.91"]}, "run_times": ["relaxation with r²SCAN+rVV10 in our DFT code (3 atoms): 6 s on 8 vCPUs (AMD EPYC).", "starting structures, relaxed by the learned potential PET-MAD-S 1.6 (47 atoms): 35 s on 4 vCPUs (AMD EPYC).", "r²SCAN+rVV10 relaxations in our DFT code, with searches for lower electronic states, 23 runs (47 to 48 atoms): 149 to 952 s each on 16 vCPUs (AMD EPYC, AMD EPYC 9755, Intel Xeon).", "a search for resting places and paths, by the learned potential PET-MAD-S 1.6 (48 atoms): 1,062 s on 8 vCPUs (AMD EPYC).", "r²SCAN+rVV10 climbing elastic band in our DFT code, with a search for lower electronic states at its top, 3 runs (48 atoms): 905 to 2,289 s each on 16 vCPUs (AMD EPYC, Intel Xeon).", "single points in our DFT code, with searches for lower electronic states, by r²SCAN+rVV10, rev-vdW-DF2, RPBE, 5 runs (1 to 48 atoms): 37 to 2,427 s each on 16 vCPUs (Intel Xeon).", "HSE06+rVV10 single point in our DFT code, started from r²SCAN+rVV10's, with searches for lower electronic states, 4 runs (1 to 48 atoms): 17 to 52 s each on one H100.", "single points in our DFT code, with searches for lower electronic states, by r²SCAN+rVV10 (47 atoms): 204 s on 16 vCPUs (AMD EPYC).", "HSE06+rVV10 single point in our DFT code, started from r²SCAN+rVV10's, with searches for lower electronic states (47 atoms): 37 s on one H200.", "r²SCAN+rVV10 relaxation of the solid metal in our DFT code (1 atoms): 20 s on 8 vCPUs (AMD EPYC)."]}